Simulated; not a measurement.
{"formula": "Li2Mo3S4", "space_group": "P1", "property": "refractive index and optical absorption", "method": {"name": "r²SCAN by independent particles, moved to HSE06's gap, without excitons, local fields, phonons or spin–orbit coupling", "program": "dft", "known_error": "In our tests on 54 crystals with direct gaps over 1.2 eV, it missed the refractive index measured below the gap by 3% on average, while Abbe numbers were about a quarter too high, and absorption near the edge was often only half the measured."}, "notes": ["The onsets share the error of HSE06's gap. In our tests on 150 semiconductors to which it gave 1 to 4 eV, HSE06 missed the measured gap by 0.3 eV on average, and was up to about 1 eV too narrow in ionic ones.", "Coordinates of k are in the reciprocal axes of the conventional cell.", "The remaining notes are on the crystal's structure and ground state.", "The gap in r²SCAN is typically 20 to 30% too narrow, by our tests."], "values": {"refractive_index_at_long_wavelengths": 3.32, "electronic_permittivity": 11.0, "refractive_index_at_589_nm": 3.91, "refractive_index_at_589_nm_by_polarisation": {"at 55° from a": 3.82, "at 41° from a": 3.95, "at 25° from b": 3.96}, "birefringence_at_long_wavelengths": 0.068, "birefringence_at_589_nm": 0.144, "abbe_number": null, "onset_of_direct_absorption_at_1_per_μm_eV": 2.29, "onset_above_band_gap_eV": 0.13, "onset_of_direct_absorption_at_10_per_μm_eV": 2.4, "direct_absorption_at_589_nm_per_μm": 0, "efficiency_of_an_ideal_solar_cell_0.5_μm_thick_by_direct_absorption_percent": 15.4}, "structure": {"cell": {"a": 6.683, "b": 6.694, "c": 6.708, "alpha": 94.84, "beta": 95.37, "gamma": 94.25}, "sites": [["Li", "1a", 0, 0, 0], ["Li", "1a", 0.01, 0.4006, 0.3883], ["Li", "1a", 0.0663, 0.4918, 0.8783], ["Li", "1a", 0.5801, 0.4167, 0.0427], ["Mo", "1a", 0.2208, 0.9799, 0.4245], ["Mo", "1a", 0.3982, 0.6716, 0.5581], ["Mo", "1a", 0.4386, 0.0219, 0.7763], ["Mo", "1a", 0.5289, 0.8465, 0.2507], ["Mo", "1a", 0.5716, 0.1975, 0.4706], ["Mo", "1a", 0.7473, 0.8875, 0.6026], ["S", "1a", 0.1138, 0.8108, 0.7203], ["S", "1a", 0.1976, 0.652, 0.2221], ["S", "1a", 0.272, 0.3075, 0.6374], ["S", "1a", 0.3572, 0.1451, 0.1408], ["S", "1a", 0.6105, 0.7257, 0.8844], ["S", "1a", 0.696, 0.5617, 0.393], ["S", "1a", 0.7735, 0.2208, 0.8036], ["S", "1a", 0.8532, 0.0555, 0.3073]], "relaxed_in": "r²SCAN", "starting_structure": "a calculated one from the Alexandria database"}, "ground_state": {"method": "r²SCAN", "program": "dft", "energy_above_hull_meV_per_atom": 0, "magnetic_order": "none"}, "notes_on_the_results": {"notes": ["Every transition is moved up by 0.60 eV, which makes the least direct gap 2.29 eV, as in HSE06. The band gap in HSE06 is 2.16 eV, and without phonons nothing is absorbed between the two.", "The transition across r²SCAN's least direct gap, at a point near k = (−0.07, 0.47, 0.17), is weak: its Kane energy 2|p|²/m is 0.27 eV, as a mean over polarisations. The first transition at that point whose mean Kane energy is 1 eV or more lies 1.17 eV higher.", "The polarisations' onsets lie close together: their spread, from where one reaches 1 per μm to where all do, is 0.01 eV.", "Up to 9 eV, the mean ε₂, smoothed by 0.1 eV, has a peak of 15 at 3.6 eV.", "The mean index rises by 0.5879 from 656 to 486 nm, for an Abbe number of 5.0, which doesn't count, since the crystal absorbs at or near those wavelengths.", "Sunlight (AM1.5G) offers 11.3 mA/cm² above the band gap of 2.16 eV, of which a film 500 nm thick on a mirror, with no reflection at its front, absorbs 9.0 by direct transitions. With only the radiative loss of a perfect absorber with that gap, a film's efficiency would be 15.4%."]}, "run_times": {"this_property": ["HSE06 single point with band energies (18 atoms, 36 k-points, bands at 13 k-points): 37 s on 16 vCPUs (AMD EPYC).", "r²SCAN single point with independent-particle optics (18 atoms, 54 k-points, 163 bands, k·p interpolation between the k-points): 2.0 min on 4 vCPUs (AMD EPYC).", "r²SCAN single point with independent-particle optics (18 atoms, 54 k-points, 1 k-point for the optics, 58 empty bands): 54 s on 4 vCPUs (AMD EPYC).", "Together these used 21 vCPU-minutes."]}}